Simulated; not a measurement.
{"formula": "Sr2CoTeO6", "space_group": "P2_1/c", "property": "surface energy and band edges", "of": {"face": "(1 0 -1)", "termination": "O, with O at 0.26 Å and O at 1.15 Å beneath it as cut"}, "method": {"name": "r²SCAN+U (U = 2.3 eV on Co) on a slab", "program": "dft"}, "notes": ["The cut isn't flat, but goes round some atoms.", "The cut breaks 22.4 Sr–O (2.53 to 3.13 Å) and 9.0 Co–O (2.10 Å) bonds per nm², besides 4.5 Sr–O (3.17 Å) contacts, for the two new faces together.", "The slab is bare and stoichiometric. A learned potential (PET-OMat) chose its cut and starting positions, from which r²SCAN+U relaxed it.", "The values leave out spin–orbit coupling.", "The remaining notes are on the crystal's structure and ground state.", "In our tests on oxides, the gap in r²SCAN with a U missed measured ones by 0.5 eV on average, and was about as often too wide as too narrow.", "r²SCAN+U can choose the wrong magnetic order, or give one to a crystal that really has none."], "caution": "Some of these results are doubtful; see the notes after them.", "values": {"surface_energy_J_per_m2": null, "ionisation_energy_eV": null, "electron_affinity_eV": null}, "structure": {"cell": {"a": 5.654, "b": 5.622, "c": 9.744, "beta": 125.37}, "sites": [["Sr", "4e", 0.2533, 0.0151, 0.7503], ["Co", "2a", 0, 0, 0], ["Te", "2d", 0.5, 0, 0.5], ["O", "4e", 0.2047, 0.0064, 0.261], ["O", "4e", 0.269, 0.7174, 0.0293], ["O", "4e", 0.3143, 0.2374, 0.0295]], "relaxed_in": "r²SCAN+U (U = 2.3 eV on Co)", "starting_structure": "a calculated one from the Materials Project", "slab": {"atoms": 80, "thickness_A": 11.3, "surface_cell": {"a": 7.95, "b": 11.24, "gamma": 90.0}}}, "ground_state": {"method": "r²SCAN+U", "program": "dft", "energy_above_hull_meV_per_atom": 0, "magnetic_order": "antiferromagnetic"}, "notes_on_the_results": {"notes": ["More than 3.5 Å below the face, neighbouring atoms move 0.6 Å against each other as the slab relaxes, so it may no longer be a piece of this crystal. So its figures are unreliable, and none is given as a value.", "In the slab, the orbitals that have a U started from the crystal's own filling. The free atoms were slightly shaken. Some or all of the outer Co ions ended in another filling than the crystal's. The outer ions' other fillings weren't searched, and one may lie lower."], "on_the_method": {"known_error": "None applies, since it gives no value."}}, "run_times": {"this_property": ["The learned potential PET-OMat, first guess at the structure, which DFT may not use (40 atoms): 8 s on 4 vCPUs (AMD EPYC).", "The learned potential PET-OMat, screening and relaxations of candidate slabs, 4 runs: from 99 s (at most 96 atoms, 1 face) to 8.0 min (at most 200 atoms, 8 faces) on 16 vCPUs, summing to 17 min.", "r²SCAN+U relaxation in a fixed cell, 10 runs (spin-polarised): from 94 s (40 atoms, 30 k-points, 5 steps) to 14 min (200 atoms, 4 k-points, cell with vacuum, 6 steps) on 16 vCPUs (AMD EPYC), summing to 68 min.", "r²SCAN+U single point, 13 runs (spin-polarised): from 32 s (40 atoms, 30 k-points) to 15 min (120 atoms, 9 k-points, cell with vacuum) on 16 vCPUs (AMD EPYC), summing to 45 min.", "r²SCAN+U single point with band energies, 3 runs (spin-polarised): from 32 s (40 atoms, 16 k-points, bands at 1 k-point) to 22 min (200 atoms, 4 k-points, bands at 14 k-points, cell with vacuum) on 16 vCPUs (AMD EPYC), summing to 36 min.", "HSE06 single point (40 atoms, 16 k-points, spin-polarised): 3.0 min on 32 vCPUs (Intel Xeon).", "HSE06 single point, with its SCF unconverged, 2 runs (spin-polarised, cell with vacuum): 15 min (80 atoms, 9 k-points) and 1.7 h (120 atoms, 4 k-points) on 32 vCPUs.", "HSE06 single point, out of memory (120 atoms, 4 k-points, spin-polarised, cell with vacuum): 66 s on 16 vCPUs (AMD EPYC).", "HSE06 single point (80 atoms, 9 k-points, spin-polarised, cell with vacuum): 7.8 h on 32 vCPUs (AMD EPYC).", "Together these used 358 vCPU-hours.", "These runs were for 4 cuts of its faces together."]}}